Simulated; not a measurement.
{"step": "PtCl2(CO)2* → PtCl(CO)2* + Cl*", "covered_by": "CH3*, 6 in the cell, or 3.8 a nm²", "face": "PtSi(011)", "about": "Part of a network of reactions for the thermal atomic layer deposition of PtSi on itself. The slab was cut from the crystal at rev-vdW-DF2's lattice (a = 5.657, b = 3.626, c = 5.967 Å), and is 8.2 Å thick, with its lowest 50% of atoms held and Si outermost. In rev-vdW-DF2 it had the lowest surface energy of 37 endings of 9 low-index faces that aren't polar, each in its smallest cell, at chemical potentials midway between those of the film's equilibria with its two neighbouring solids. In rev-vdW-DF2's tests of this slab with Cl, CO and an adatom, a finer k-mesh than the energies' moved an energy of adsorption by up to 0.02 eV (1.4%), and more held layers by 0.11 eV (9.7%), where the percentages are of those energies' mean size.", "method": "Plane-wave PAW DFT in our DFT code. rev-vdW-DF2 made the structures and vibrations, from starts that learned potentials proposed, and r²SCAN+rVV10, optB88-vdW and RPBE are single points on those structures. optB88-vdW is close kin to rev-vdW-DF2, so their agreement shows little. RPBE has no dispersion, so it binds large fragments too weakly, to the slab and to each other. A star marks what is adsorbed. Energies are electronic, with no zero-point energy unless they say so. PET-MAD ran with D3 dispersion. The slab is Pt48Si48, with its lowest 48 atoms held, in a cell of 1.58 nm² by 25 Å, with a dipole correction. Its k-mesh is 2×2 shifted for structures and 2×2 shifted for energies, which are extrapolated from a Gaussian smearing of 0.2 eV. Each energy had a search for lower electronic states. rev-vdW-DF2's also tested for a magnet, and the other methods have spin only where it found one. In a bond or a structure the slab's atoms are marked (s) and the layer's (l), and z is from the slab's highest atom under the layer alone. Atoms count as bonded within 1.22 times the sum of their covalent radii plus 0.1 Å, and hollows of different stacking aren't told apart. Wavenumbers are with the slab held still, so by the reduced mass the stretch of a bond to one of its atoms is too low, by up to about half where that atom is much the lighter. The layer is held still too, so the stretch of a heavy atom's bond to one of its light atoms can be several times too low. The layer's copies are spectators, and whatever the equation names is added to them. Every structure has that same count, which stay whole on the slab but are arranged anew, and its energy is taken against the layer alone, as its own search arranged it, which needn't be the lowest way. What is added can squeeze the spectators into the rest of a small cell, which can cost more than on a wide face at this coverage. Only a metal atom that is added, bare or in a complex, may bond to spectators, and not if one of its ligands is their like. Any other bond to one counts as another species, and so as another step. Whether such a layer would form, or last at a process's temperature, isn't tested here. Each reactant and product is at its lowest found, in a cell of its own with the whole layer. But PtCl2(CO)2* was sought by landing the free molecule, so a lower form may lie behind a barrier. A path may pass through such a form, and the values still count from the given one.", "the_layer_alone_in_rev-vdW-DF2": {"copies_by_their_bonds": {"C to 1 Si": 6}}, "search": "The learned potential PET-MAD began 18 scans and 40 guesses with the bonds half made, tried tops in 64 further arrangements of the spectators, and refined the lowest. DFT tried 3 of its lowest paths, and a lower one may exist. Moves between sites, of the spectators too, are taken to be faster than the step.", "known_errors": ["Against 15 barriers of small molecules on Ru, Rh, Ir and NiAl, derived from measurements (three are those of functionals that match molecular beams, one of them RPBE), the mean absolute error was 0.41 eV (46% of the mean size) in rev-vdW-DF2, 0.50 (55%) in r²SCAN+rVV10, 0.35 (39%) in optB88-vdW and 0.16 (18%) in RPBE. On average rev-vdW-DF2 put the 7 from the gas 0.56 eV (77%) too low, the 5 splittings on the surface 0.29 eV (31%) too low and the 3 recombinations 0.28 eV (22%) too high. In rev-vdW-DF2, 29 differences between them of over 0.2 eV (0.87 on average) were 58% off, and 86% had the right sign. So rev-vdW-DF2 missed our pass mark (0.2 eV and 25%, with differences under 50% off and 85% right in sign). RPBE met it. Trends between faces are barely tested. No measured case had a halogen, a precursor or a large ligand, or was on Mo or a silicide.", "In all 26 whole reactions that were checked against tabulated enthalpies (of metal halides, carbonyls and RuO₄), all four methods put the way from the gaseous precursor to the film too far uphill, by a mean 1.6 to 1.9 eV a molecule (47% to 57% of the mean size). Their spread doesn't show this error, and how it's shared among the steps is unknown.", "That check is of clean faces. Among spectators only two values were checked, water's binding among O on Ru and CO's barrier to burning among O on Rh (with 0.44 of a layer, against the measured 0.5), and the mean absolute error was 0.18 eV (20% of the mean size) in rev-vdW-DF2, 0.33 (37%) in r²SCAN+rVV10, 0.18 (21%) in optB88-vdW and 0.27 (30%) in RPBE. These are too few for a pass.", "A lower arrangement may exist. A fragment that is no step's reactant has seldom had such a start.", "Of 161 random states and tops on covered faces, a search twice as long from another seed found one lower by over 0.1 eV for 29 (18%), by 1.12 eV at most, and only a higher one for 25. It found one for 1 of the 2 that had none.", "In 14 random cases with no spin in the narrower cells, VASP's r²SCAN+rVV10 gave the saddles' heights over their two ends within 0.008 eV of this program's on average (1.0% of their mean size), and 0.04 eV at worst."], "outcome": "On the lowest proposed path DFT couldn't converge this step's saddle, so the barrier is only an estimate, which may be too high or too low. The top is no stationary point: DFT relaxed it with its reacting coordinates held where PET-MAD's path was highest, and with springs on any other bond within the adsorbate that was about to part. ", "in_rev-vdW-DF2": {"apart": {"PtCl2(CO)2*": "Pt to 1 Pt and 1 Si; C to 1 Si; Cl to 1 Pt (×2)", "Cl*": "Cl to 1 Si"}, "at_the_top": {"bonds_to_the_slab_Å": {"Pt1–Si(s)": [2.33, 3.0], "Pt1–Pt(s)": [2.78], "C4–Si(s)": [1.91], "Cl7–Si(s)": [2.34], "Cl7–Pt(s)": [2.78]}, "own_bonds_Å": {"Pt1–C2": 1.88, "C2–O3": 1.15, "Pt1–C4": 2.29, "C4–O5": 1.17, "Pt1–Cl6": 2.45}, "bader_charge_e": -1.74, "bader_charges_e": {"Pt1": -0.05, "C2": 1.04, "O3": -1.09, "C4": 0.54, "O5": -1.05, "Cl6": -0.52, "Cl7": -0.6}, "work_function_eV": {"the_layer_alone": 4.23, "with_it": 4.79}, "wavenumbers_cm-1": "34 47 54 64 68 87 90 113 116 138 146 192 252 282 354 384 418 439 467 1860 2032", "to_the_nearest_spectators_Å": ["Cl7–H(l) 2.60", "Cl7–H(l) 2.73", "Cl6–H(l) 2.87"]}}, "notes": ["On the clean face's lowest proposed path DFT found no saddle, as it only falls towards the products, so there is no top to compare.", "Past the top further bonds part, to give PtCl(CO)* + CO* + Cl*, so the path doesn't end at the equation's products."], "doubts": ["The barrier to getting through the layer from the gas has no estimate here, and may be what limits this step.", "Some of these results are doubtful; see the notes after them."], "notes_on_the_results": {"doubts": ["In rev-vdW-DF2 5 of 8 starts of PtCl2(CO)2* didn't stay as they were. The lowest of those became PtCl(CO)2* + Cl*, 0.36 eV below the given state, which may be short-lived.", "On PET-MAD 8 of 56 starts of PtCl2(CO)2* broke up, so it may split where it reaches the slab, as most of those starts put it in a ready hole in the layer. Its state is only the lowest that stayed whole."]}, "run_times": ["a search for a fragment's layers with the learned potential PET-MAD (176 atoms): 6,573 s on 16 vCPUs (AMD EPYC).", "anneals by molecular dynamics, and relaxations with a learned potential, and not DFT (120 atoms): 118 s on one shared H100.", "relaxations with a learned potential, and not DFT (120 atoms): 1 s on one shared H100.", "rev-vdW-DF2 relaxation of a slab in our DFT code, 5 runs (120 atoms): 216 to 625 s each on 16 vCPUs (AMD EPYC, Intel Xeon).", "rev-vdW-DF2 single point on a slab in our DFT code, with a search for lower electronic states, 3 runs (120 to 127 atoms): 105 to 495 s each on 16 vCPUs (AMD EPYC, Intel Xeon).", "a search for a fragment's poses with the learned potential PET-MAD (103 atoms): 3,797 s on 16 vCPUs (Intel Xeon).", "a search for a step's saddles with the learned potential PET-MAD, 2 runs (103 to 127 atoms): 2,173 to 2,718 s each on 16 vCPUs (Intel Xeon).", "a search for a fragment's poses among spectators with the learned potential PET-MAD (127 atoms): 1,558 s on 16 vCPUs (Intel Xeon).", "rev-vdW-DF2 search for a saddle and its ends in our DFT code, with the learned potential PET-MAD choosing the steps (127 atoms): 7,747 s on 16 vCPUs (Intel Xeon).", "r²SCAN+rVV10 single point on a slab in our DFT code, with a search for lower electronic states, 2 runs (120 to 127 atoms): 239 to 250 s each on 16 vCPUs (AMD EPYC, Intel Xeon).", "optB88-vdW single point on a slab in our DFT code, with a search for lower electronic states, 2 runs (120 to 127 atoms): 70 to 92 s each on 16 vCPUs (AMD EPYC, Intel Xeon).", "RPBE single point on a slab in our DFT code, with a search for lower electronic states, 2 runs (120 to 127 atoms): 39 to 45 s each on 16 vCPUs (AMD EPYC, Intel Xeon).", "rev-vdW-DF2 force constants of an adsorbate by finite differences in our DFT code, 2 runs (127 atoms): 871 to 918 s each on 16 vCPUs (Intel Xeon)."]}